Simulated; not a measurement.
{"formula": "BiAlO3", "space_group": "R3m", "property": "refractive index and optical absorption", "method": {"name": "r²SCAN by independent particles, moved to HSE06's gap, without excitons, local fields, phonons or spin–orbit coupling", "program": "dft", "known_error": "In our tests on 54 crystals with direct gaps over 1.2 eV, it missed the refractive index measured below the gap by 3% on average, while Abbe numbers were about a quarter too high, and absorption near the edge was often only half the measured."}, "notes": ["The onsets share the error of HSE06's gap. In our tests on 56 compounds of Tl, Pb or Bi, HSE06 without spin–orbit coupling missed the measured gap by 0.5 eV on average, and was usually too wide.", "Coordinates of k are in the reciprocal axes of the conventional cell.", "The remaining notes are on the crystal's structure and ground state.", "A measured crystal that otherwise matches it is reported with a distortion to a lower symmetry, which the calculated one lacks.", "The measured crystal that matches it was made under high pressure, and may be only metastable at normal pressure.", "With spin–orbit coupling a gap in r²SCAN is usually too narrow, so it needn't be nearer the real one than the gap without."], "caution": "Some of these results are doubtful; see the notes after them.", "values": {"refractive_index_at_long_wavelengths": 2.27, "electronic_permittivity": 5.14, "refractive_index_at_589_nm": 2.34, "refractive_index_at_589_nm_by_polarisation": {"across c": 2.36, "along c": 2.3}, "birefringence_at_long_wavelengths": 0.048, "birefringence_at_589_nm": 0.065, "abbe_number": 24, "onset_of_direct_absorption_at_1_per_μm_eV": 4.16, "onset_above_band_gap_eV": 0.12, "onset_of_direct_absorption_at_10_per_μm_eV": 4.63, "direct_absorption_at_589_nm_per_μm": 0, "efficiency_of_an_ideal_solar_cell_0.5_μm_thick_by_direct_absorption_percent": 0.0}, "structure": {"cell": {"a": 5.375, "c": 6.728}, "sites": [["Bi", "3a", 0, 0, 0], ["Al", "3a", 0, 0, 0.4416], ["O", "9b", 0.161, 0.839, 0.2483]], "relaxed_in": "r²SCAN", "starting_structure": "a calculated one from the Open Quantum Materials Database"}, "ground_state": {"method": "r²SCAN", "program": "dft", "energy_above_hull_meV_per_atom": 57, "magnetic_order": "none"}, "notes_on_the_results": {"notes": ["Every transition is moved up by 0.61 eV, which makes the least direct gap 4.16 eV, as in HSE06. The band gap in HSE06 is 4.04 eV, and without phonons nothing is absorbed between the two.", "The transition across r²SCAN's least direct gap, at the zone-boundary point k = (0.5, 0, 0.5), is allowed: its Kane energy 2|p|²/m is 3.85 eV, as a mean over polarisations (4.5 across c and 2.5 along c).", "The polarisations' onsets lie close together: their spread, from where one reaches 1 per μm to where all do, is 0.01 eV.", "Up to 11 eV, the mean ε₂, smoothed, has peaks of 7.5 at 6.3 eV and 8.4 at 7.0 eV.", "Spin–orbit coupling, which is left out, narrows the least direct gap by 0.37 eV, and may move the onsets by as much.", "The remaining notes are on the crystal's structure and ground state.", "The crystal's relaxation began in space group Cm with 5 atoms in the primitive cell, and ended within 0.03 Å of the higher symmetry of space group R3m.", "Another structure of this formula, one built by analogy with a form of BiGaO₃, in space group Pcca, lies 10 meV per atom below the crystal.", "Without spin–orbit coupling, a wide gap in r²SCAN of an oxide of Bi is typically within about 10% of the measured edge of absorption."]}, "run_times": {"this_property": ["HSE06 single point with band energies (5 atoms, 108 k-points, bands at 4 k-points): 7 s on 16 vCPUs (AMD EPYC).", "r²SCAN single point with independent-particle optics, 2 runs (5 atoms, 288 k-points): 5 s (1 k-point for the optics, 9 empty bands) and 80 s (14 empty bands) on 4 vCPUs (AMD EPYC).", "Together these used 7.5 vCPU-minutes."]}}